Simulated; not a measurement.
{"formula": "Pd3Au2Zn", "space_group": "Cmmm", "property": "band gap", "method": {"name": "HSE06, without phonons or spin–orbit coupling", "program": "dft", "known_error": "In our tests HSE06 closed several narrow gaps, of up to 0.3 eV, and an optical one of 0.75 eV. A zero can also be false where the real crystal has a lower symmetry."}, "values": {"band_gap_eV": 0.0, "band_gap_with_spin_orbit_eV": null}, "structure": {"cell": {"a": 4.504, "b": 13.368, "c": 3.1}, "sites": [["Pd", "2a", 0, 0, 0], ["Pd", "4i", 0, 0.3483, 0], ["Au", "4j", 0, 0.1723, 0.5], ["Zn", "2c", 0.5, 0, 0.5]], "relaxed_in": "r²SCAN", "starting_structure": "a calculated one from the Alexandria database"}, "ground_state": {"method": "r²SCAN", "program": "dft", "energy_above_hull_meV_per_atom": 10, "band_gap_eV": 0.0, "band_gap_with_spin_orbit_eV": 0.0, "magnetic_order": "none"}, "notes_on_the_results": {"notes": ["HSE06 with spin–orbit coupling wasn't run, since so plain a metal would have no gap with it either."]}, "run_times": {"this_property": ["HSE06 single point with band energies (6 atoms, 144 k-points, bands at 9 k-points): 2.2 min on 16 vCPUs (AMD EPYC)."]}}